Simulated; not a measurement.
{"formula": "Na2U2O7", "space_group": "C2/m", "property": "relaxed structure and formation energy", "method": {"name": "r²SCAN", "program": "dft", "known_error": "On compounds of Pa to Cm in our tests, with or without rVV10, it missed over 50 measured formation enthalpies by 0.07 to 0.08 eV per atom and 147 volumes by 2.2% on average."}, "notes": ["A learned potential took the relaxation's first steps, and DFT finished it. No distortion of lower symmetry was looked for, except any that an order of spins or orbitals brings, so the crystal may be unstable against one.", "The values with spin–orbit coupling rest on a further run, with no atom moved. All the others leave it out. With Pa to Cm we haven't tested the coupling's effect on the formation energy against measurement, and it can differ much between functionals and between programs.", "The hull is built from a list of measured and predicted phases of these elements, in the same method. Most of those were relaxed by a learned potential and then loosely by DFT, which in a few left the potential's cell as it was.", "In our tests the cohesive energies of Th to Cm missed by up to 1 eV per atom.", "A label such as Na1 counts that element's sites, in the structure's order.", "The formation energy is relative to bcc Na, α-U and O₂ molecules.", "Uranium has no stable isotope, so this crystal is radioactive.", "Where empty 5f levels set the gap, that in r²SCAN can be far narrower than a hybrid functional's, and we haven't tested it against measurement.", "With spin–orbit coupling a gap in r²SCAN is usually too narrow, so it needn't be nearer the real one than the gap without."], "structure": {"cell": {"a": 12.806, "b": 7.805, "c": 6.902, "beta": 111.62}, "sites": [["Na", "2a", 0, 0, 0], ["Na", "2b", 0, 0.5, 0], ["Na", "4h", 0, 0.2455, 0.5], ["U", "4e", 0.25, 0.25, 0], ["U", "4i", 0.2593, 0, 0.5426], ["O", "4i", 0.1053, 0, 0.4488], ["O", "4i", 0.289, 0, 0.8986], ["O", "4i", 0.4148, 0, 0.6321], ["O", "8j", 0.0953, 0.2099, 0.89], ["O", "8j", 0.2431, 0.2958, 0.6811]], "relaxed_in": "r²SCAN", "before_relaxation": {"source": "a calculated one from the Materials Project", "space_group": "C2/m", "cell": {"a": 12.79, "b": 7.787, "c": 6.883, "beta": 111.49}, "sites": [["Na", "2a", 0, 0, 0], ["Na", "2b", 0, 0.5, 0], ["Na", "4h", 0, 0.2475, 0.5], ["U", "4e", 0.25, 0.25, 0], ["U", "4i", 0.2591, 0, 0.5421], ["O", "4i", 0.104, 0, 0.4461], ["O", "4i", 0.2875, 0, 0.8971], ["O", "4i", 0.4155, 0, 0.6328], ["O", "8j", 0.0944, 0.2116, 0.891], ["O", "8j", 0.2424, 0.2957, 0.6806]]}}, "values": {"formation_energy_eV_per_atom": -3.025, "energy_above_hull_meV_per_atom": 0, "cohesive_energy_eV_per_atom": 6.02, "band_gap_eV": 2.02, "gap_is_direct": true, "least_direct_gap_eV": 2.02, "density_g_per_cm3": 6.57, "volume_Å3_per_atom": 14.58, "magnetic_order": "none", "formation_energy_with_spin_orbit_eV_per_atom": -3.057, "band_gap_with_spin_orbit_eV": 1.52, "least_direct_gap_with_spin_orbit_eV": 1.67, "dimensions_of_bonding": 3, "is_polar": false, "nearest_neighbours_Å": {"U–O": 1.84, "Na–O": 2.33}, "neighbours": {"Na1": "6 O (4 at 2.33 and 2 at 2.89 Å)", "Na2": "8 O (2 at 2.37, 2 at 2.53 and 4 at 2.81 Å) [distorted NaO₈ cube]", "Na3": "8 O (6 at 2.44 to 2.59 and 2 at 2.92 Å)", "U1": "6 O (2 at 1.87, 2 at 2.19 and 2 at 2.20 Å, the nearest two 180° apart) [UO₆ octahedron, uneven bonds, angles 76 to 104°]", "U2": "7 O (2 at 1.84 to 1.85 and 5 at 2.21 to 2.54 Å, the nearest two 179° apart)", "O1": "1 U at 1.84 Å and 3 Na (2 at 2.44 and 1 at 2.89 Å)", "O2": "3 U (2 at 2.19 and 1 at 2.34 Å) and 1 Na at 2.53 Å", "O3 and O4": "1 U at 1.85 to 1.87 Å and 3 Na at 2.33 to 2.81 Å", "O5": "3 U (1 at 2.20, 1 at 2.21 and 1 at 2.54 Å, the nearest two 143° apart) and 1 Na at 2.92 Å"}, "shortest_distances_of_other_pairs_Å": {"Na–U": 3.51, "U–U": 3.75, "Na–Na": 3.83}, "lowest_mixture_of_other_formulas": [{"formula": "Na5U5O18", "space_group": "C2/c", "share_of_atoms": 0.849, "formation_energy_eV_per_atom": -2.954, "structure_is_from": "the Materials Project"}, {"formula": "NaUO3", "space_group": "Pnma", "share_of_atoms": 0.151, "formation_energy_eV_per_atom": -3.14, "structure_is_from": "the Materials Project"}], "energy_above_that_mixture_meV_per_atom": -43}, "measured": ["Measured on Na2U2O7 (clarkeite, R-3m): density 6.39 g/cm³.", "Measured on Na2O7U2 (P21/c): formation enthalpy -3204 kJ/mol, or -3.019 eV per atom (at 298 K, by solution calorimetry).", "Measured on Na2U2O7 (phase not stated): formation enthalpy -3203.8 kJ/mol (powder, 298.15 K, solution calorimetry)."], "notes_on_the_results": {"notes": ["Through its 6 O, Na1 shares edges with 6 Na, and corners with 6 U. Through their 8 O, Na2 and Na3 each share edges with 6 Na and 6 U. Through its 6 O, U1 shares edges with 4 Na and 2 U, and corners with 2 Na and 4 U (U–O–U 126 to 143°). Through its 7 O, U2 shares edges with 5 Na and 4 U, and corners with 1 Na and 2 U.", "Another structure of this formula, one from the Materials Project in space group P2_1, lies 8 meV per atom above the crystal.", "The relaxed crystal is itself among the listed phases, one from the Materials Project, and the Materials Project or the COD lists a sample in its space group.", "No moments survive from a start with parallel spins.", "The band gap is direct, at Γ. The conduction bands are as low at the zone-boundary point k = (1, 0, 0), to within 0.01 eV. Here k is in the reciprocal axes of the conventional cell."]}, "run_times": {"relaxation_and_ground_state": ["The learned potential PET-OMat, first guess at the structure, which DFT may not use (22 atoms): 9 s on 4 vCPUs (AMD EPYC).", "r²SCAN single point, 2 runs (22 atoms): 15 s (24 k-points) and 54 s (30 k-points, spin-polarised) on 4 vCPUs (AMD EPYC).", "r²SCAN single point (22 atoms, 135 k-points): 25 s on 16 vCPUs (AMD EPYC).", "r²SCAN relaxation (22 atoms, 30 k-points, 8 steps): 35 s on 16 vCPUs (AMD EPYC).", "r²SCAN single point with band energies (22 atoms, 30 k-points, bands at 76 k-points): 17 s on 16 vCPUs (AMD EPYC).", "r²SCAN single point with band energies (22 atoms, 30 k-points, bands at 10 k-points): 19 s on 4 vCPUs (AMD EPYC).", "r²SCAN+SOC single point with band energies, 2 runs (22 atoms, 24 k-points): 72 s (bands at 12 k-points) and 8.7 min (with a search for the band edges over many further k-points) on 16 vCPUs (AMD EPYC).", "Together these used 3.1 vCPU-hours."]}}